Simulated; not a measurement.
{"material": "amorphous SiO₂/largely crystalline HfO₂ with an oxide layer of Ba", "family": "dipole layers between amorphous silica and largely crystalline hafnia", "design": {"dopant": "Ba", "codopant": null, "share": 50}, "added_cations_1e14_per_cm2": {"Ba": 7.26}, "method": "Learned potentials made this structure. NEP89 quenched the two films, and PET-MAD relaxed them, and then, with every mass set to 25 u, melted the middle of the stack at 5000 K, held it at 3200 K for 4.5 ps, cooled it to 1400 K in 9 ps and then to 100 K, and relaxed it. r²SCAN at 500 eV (PAW, Γ point, dipole correction) then relaxed it for up to 12 steps, towards 0.12 eV/Å. Atoms tagged 0 stayed where the potentials put them, and those tagged 2 moved as one body. The undoped stacks' and crystalline oxides' values were calculated beforehand in the DFT code, with the same PAW files. A threshold shift is the vacuum step of a blank, which is the same stack with a layer of HfO₂, less this stack's.", "check_against_measurements": "This method missed its check: for six elements, differences between mean shifts were 0.32 V off, where 0.25 was allowed and predicting no change gives 0.44. That supports a large change's direction, and not its size. The other quantities are unchecked. No measured shift was compared for Ba.", "limits": "There is no silicon channel, gate metal or fixed charge, and the layer was put at the interface by hand. The potentials have no explicit long-range electrostatics. PET-MAD's energies favour large dipoles more than r²SCAN's do, so it probably exaggerates differences between layers. The slab's free faces can set its gap. The melt's height is fixed by an assumed volume for each oxide, which the added thickness mostly repeats.", "note": "This is one small glass. Its step scatters from glass to glass by 0.6 to 1.2 V, depending on the layer, so only the mean of many is a prediction. A state's shares are as the DFT code divides it among the atoms, and another division would give other shares.", "zero_of_the_shifts": "The blank only adds HfO₂ to HfO₂, which should shift nothing, yet its vacuum step lies 0.26 ± 0.05 V from that of the stack with no layer, for an unknown cause. So the zero of these shifts is unsure by about that much, and those from the blank were mostly more negative than the measured ones.", "threshold_shift_of_all_cells_V": {"mean": -1.329, "standard_error": 0.079, "cells": 126, "mean_from_the_stack_with_no_layer": -1.066}, "r2SCAN": {"vacuum_step_hafnia_less_silica_eV": -1.079, "slab_gap_eV": 3.996, "highest_filled_state_shares": {"O": 0.93, "Si": 0.03, "Hf": 0.01, "Ba": 0.04}, "lowest_empty_state_shares": {"O": 0.53, "Si": 0.03, "Hf": 0.06, "Ba": 0.38}, "threshold_shift_V": -0.466, "largest_force_left_eV_per_angstrom": 0.089, "dopants": {"Ba": {"effective_coordination_number": 5.44, "oxygen_bond_angstrom": 2.675, "share_of_its_oxygens_on_Si": 0.62, "share_of_its_oxygens_on_Hf": 0.45}}, "Si_O_Si_bridges": 42, "oxygens_on_one_Si": 12, "O_O_bonds": 0}, "structure_from_the_learned_potentials": {"cell_angstrom": [10.5, 10.5, 30.0], "elements": "O Si Si Si O O O Si O O O O O O O Si O O Si Si O O Si O O Si O O Si O Si O Si O Si O O O Si O O O O O Si Si O O O Si O O O O Si O O Si O O O O O Si O Si O Si Si Si O O O O O Hf O Hf O O Hf Hf Hf Hf Hf O O O Hf O O O O Hf O Hf O O O O O O O O O O O O O Hf O Hf Hf O Hf Hf O O O O Hf Hf O O O Hf O O Hf O Hf Hf Hf O O O Hf O O O O Hf O O O O Ba O O Ba Ba O O Ba Ba O O Ba Ba Ba", "tags": "1110101001101010110001001000111010000111111011110110101010000101001110101111211111112121212222212212122212221221222111112111222111222211221221211111111111111111", "positions_angstrom": [[1.849, 7.605, 13.474], [6.853, 9.484, 10.735], [2.896, 5.893, 10.811], [6.634, 8.382, 7.715], [5.825, 2.137, 13.14], [3.826, 2.789, 9.03], [8.285, 9.078, 11.401], [9.465, 2.589, 8.482], [0.504, 2.255, 8.019], [10.041, 6.303, 13.908], [1.352, 8.814, 9.923], [0.215, 10.23, 7.976], [5.603, 8.834, 11.542], [9.564, 5.928, 6.295], [6.647, 0.509, 11.299], [0.152, 10.073, 6.341], [0.348, 3.196, 12.101], [6.426, 3.935, 11.502], [8.408, 1.641, 6.046], [4.251, 2.934, 7.49], [5.741, 6.997, 7.717], [4.509, 0.083, 13.362], [5.97, 5.375, 7.638], [7.142, 5.053, 6.574], [5.031, 7.017, 13.504], [5.689, 0.572, 6.308], [8.088, 7.968, 7.172], [10.138, 7.206, 8.606], [9.61, 2.257, 11.668], [2.162, 5.233, 12.111], [5.796, 5.019, 10.529], [8.391, 1.663, 7.681], [3.193, 2.061, 10.338], [6.766, 9.087, 9.157], [2.854, 0.858, 6.354], [1.548, 0.157, 5.681], [4.211, 0.313, 5.638], [1.734, 1.287, 10.1], [0.699, 7.383, 9.844], [7.916, 6.641, 17.007], [6.974, 4.258, 14.211], [10.306, 8.873, 13.054], [2.887, 2.869, 11.711], [4.683, 4.481, 7.191], [0.358, 7.277, 12.95], [5.061, 7.376, 11.974], [4.178, 4.976, 10.415], [9.31, 2.375, 10.082], [3.076, 2.492, 6.428], [6.928, 3.334, 12.915], [1.855, 6.177, 9.631], [6.43, 4.784, 9.073], [0.094, 6.97, 11.34], [9.149, 4.119, 8.086], [6.505, 7.509, 17.088], [2.651, 0.53, 7.964], [3.598, 7.296, 11.26], [9.586, 7.378, 7.072], [9.504, 0.503, 5.647], [8.792, 3.213, 5.647], [6.974, 1.133, 5.457], [4.26, 1.0, 10.923], [6.045, 9.573, 6.802], [5.3, 0.866, 12.208], [5.433, 1.809, 7.344], [8.686, 4.574, 6.592], [9.917, 0.688, 12.008], [9.118, 9.871, 12.592], [1.8, 3.723, 12.591], [1.196, 0.878, 8.598], [8.303, 10.114, 13.932], [10.424, 8.464, 6.175], [8.393, 2.849, 20.814], [4.868, 2.56, 20.791], [1.39, 10.376, 20.457], [8.478, 6.729, 19.021], [10.138, 1.235, 22.728], [3.105, 3.928, 20.378], [4.879, 10.376, 20.558], [4.817, 5.082, 20.78], [4.825, 1.334, 18.927], [10.285, 3.77, 20.442], [10.18, 9.239, 20.354], [6.619, 9.368, 20.362], [6.638, 5.014, 24.116], [10.212, 7.846, 18.793], [4.889, 8.966, 24.481], [3.299, 5.289, 18.827], [4.889, 7.598, 23.01], [1.414, 2.558, 20.879], [3.133, 3.763, 22.53], [6.638, 6.482, 22.722], [10.141, 3.763, 22.533], [10.137, 5.012, 24.119], [3.136, 1.234, 22.725], [8.377, 1.358, 18.916], [4.885, 3.717, 24.481], [1.39, 8.962, 24.482], [6.624, 0.178, 18.719], [10.137, 6.482, 22.726], [8.381, 10.391, 20.566], [1.39, 3.716, 24.493], [1.387, 0.905, 24.543], [8.388, 0.909, 24.542], [8.349, 7.786, 20.778], [8.384, 6.16, 24.54], [6.645, 3.761, 22.533], [4.889, 0.907, 24.535], [6.639, 2.702, 18.902], [4.888, 2.348, 23.009], [6.645, 9.011, 22.527], [1.437, 1.246, 18.852], [1.387, 7.597, 23.008], [1.386, 6.159, 24.54], [8.388, 7.599, 23.008], [1.512, 6.525, 18.964], [4.924, 1.864, 16.958], [1.202, 5.92, 17.14], [6.569, 8.011, 18.693], [6.801, 5.468, 19.3], [10.138, 10.259, 24.113], [3.122, 9.252, 20.347], [1.368, 7.871, 20.848], [9.584, 5.166, 19.179], [3.139, 6.483, 22.726], [6.64, 10.263, 24.112], [10.14, 9.012, 22.526], [10.059, 0.03, 18.709], [6.489, 3.867, 20.494], [6.51, 8.564, 15.933], [1.387, 2.35, 23.017], [8.39, 2.352, 23.015], [3.137, 10.259, 24.112], [8.393, 3.717, 24.492], [8.438, 1.568, 16.939], [5.241, 6.48, 17.148], [3.137, 5.012, 24.117], [6.641, 1.234, 22.722], [10.256, 2.59, 18.834], [4.889, 6.159, 24.543], [8.391, 8.966, 24.483], [4.837, 6.501, 19.307], [3.137, 9.011, 22.525], [3.155, 7.796, 18.915], [1.993, 3.604, 14.183], [3.048, 2.589, 18.877], [10.47, 3.867, 16.387], [6.176, 6.455, 11.174], [4.95, 7.854, 20.846], [10.02, 9.91, 16.254], [3.031, 6.293, 15.115], [1.23, 1.25, 16.828], [8.387, 2.696, 12.616], [6.54, 0.463, 15.466], [3.161, 1.538, 15.271], [3.196, 0.048, 18.672], [1.374, 5.09, 20.432], [6.398, 4.02, 16.769], [2.304, 9.667, 11.944], [7.627, 6.933, 13.984]]}, "structure_after_r2SCAN": {"cell_angstrom": [10.5, 10.5, 30.0], "elements": "O Si Si Si O O O Si O O O O O O O Si O O Si Si O O Si O O Si O O Si O Si O Si O Si O O O Si O O O O O Si Si O O O Si O O O O Si O O Si O O O O O Si O Si O Si Si Si O O O O O Hf O Hf O O Hf Hf Hf Hf Hf O O O Hf O O O O Hf O Hf O O O O O O O O O O O O O Hf O Hf Hf O Hf Hf O O O O Hf Hf O O O Hf O O Hf O Hf Hf Hf O O O Hf O O O O Hf O O O O Ba O O Ba Ba O O Ba Ba O O Ba Ba Ba", "tags": "1110101001101010110001001000111010000111111011110110101010000101001110101111211111112121212222212212122212221221222111112111222111222211221221211111111111111111", "positions_angstrom": [[1.876, 7.649, 13.402], [6.905, 9.436, 10.731], [2.925, 5.91, 10.742], [6.634, 8.382, 7.715], [5.824, 2.067, 13.112], [3.826, 2.789, 9.03], [8.407, 9.124, 11.27], [9.465, 2.589, 8.482], [0.504, 2.255, 8.019], [10.169, 6.119, 13.768], [1.438, 8.826, 9.815], [0.215, 10.23, 7.976], [5.82, 8.664, 11.659], [9.564, 5.928, 6.295], [6.612, 0.45, 11.242], [0.152, 10.073, 6.341], [0.348, 3.188, 12.05], [6.403, 3.705, 11.345], [8.408, 1.641, 6.046], [4.251, 2.934, 7.49], [5.741, 6.997, 7.717], [4.484, -0.019, 13.235], [5.97, 5.375, 7.638], [7.142, 5.053, 6.574], [4.971, 6.806, 13.491], [5.689, 0.572, 6.308], [8.088, 7.968, 7.172], [10.138, 7.206, 8.606], [9.679, 2.168, 11.626], [2.137, 5.255, 12.011], [5.78, 4.907, 10.519], [8.391, 1.663, 7.681], [3.187, 2.059, 10.325], [6.766, 9.087, 9.157], [2.854, 0.858, 6.354], [1.548, 0.157, 5.681], [4.211, 0.313, 5.638], [1.725, 1.298, 10.094], [0.753, 7.408, 9.776], [7.753, 6.394, 16.606], [7.102, 4.265, 13.949], [10.19, 8.752, 13.134], [2.898, 2.861, 11.707], [4.683, 4.481, 7.191], [0.412, 7.226, 12.898], [5.086, 7.262, 11.998], [4.166, 4.935, 10.383], [9.338, 2.304, 10.06], [3.076, 2.492, 6.428], [6.966, 3.206, 12.775], [1.896, 6.202, 9.555], [6.43, 4.784, 9.073], [0.152, 7.039, 11.275], [9.149, 4.119, 8.086], [6.385, 7.333, 16.644], [2.651, 0.53, 7.964], [3.67, 7.298, 11.182], [9.586, 7.378, 7.072], [9.504, 0.503, 5.647], [8.792, 3.213, 5.647], [6.974, 1.133, 5.457], [4.248, 0.98, 10.867], [6.045, 9.573, 6.802], [5.286, 0.825, 12.145], [5.433, 1.809, 7.344], [8.686, 4.574, 6.592], [10.091, 0.616, 11.974], [9.161, 9.861, 12.535], [1.792, 3.754, 12.519], [1.196, 0.878, 8.598], [8.281, 10.244, 13.781], [10.424, 8.464, 6.175], [8.182, 2.786, 20.344], [4.626, 2.49, 20.371], [1.174, 10.29, 20.01], [8.291, 6.666, 18.609], [9.913, 1.156, 22.279], [2.888, 3.845, 19.927], [4.672, 10.297, 20.118], [4.581, 5.01, 20.32], [4.601, 1.266, 18.537], [10.094, 3.701, 20.009], [9.935, 9.199, 19.932], [6.415, 9.292, 19.907], [6.413, 4.935, 23.667], [9.958, 7.863, 18.33], [4.664, 8.887, 24.032], [3.062, 5.226, 18.367], [4.664, 7.519, 22.561], [1.2, 2.469, 20.438], [2.908, 3.684, 22.081], [6.412, 6.402, 22.273], [9.916, 3.684, 22.084], [9.912, 4.933, 23.67], [2.91, 1.155, 22.276], [8.155, 1.36, 18.519], [4.66, 3.637, 24.032], [1.165, 8.883, 24.033], [6.428, 0.104, 18.263], [9.912, 6.403, 22.277], [8.134, 10.339, 20.174], [1.165, 3.636, 24.044], [1.162, 0.826, 24.094], [8.162, 0.83, 24.093], [8.128, 7.73, 20.35], [8.159, 6.081, 24.091], [6.42, 3.682, 22.084], [4.664, 0.828, 24.086], [6.366, 2.633, 18.507], [4.663, 2.269, 22.56], [6.42, 8.932, 22.078], [1.197, 1.176, 18.425], [1.162, 7.518, 22.558], [1.161, 6.08, 24.091], [8.163, 7.52, 22.559], [1.258, 6.447, 18.589], [4.71, 1.793, 16.575], [0.908, 5.904, 16.768], [6.418, 7.93, 18.212], [6.619, 5.418, 18.931], [9.913, 10.18, 23.664], [2.907, 9.174, 19.888], [1.123, 7.791, 20.396], [9.467, 5.189, 18.844], [2.914, 6.404, 22.277], [6.415, 10.183, 23.663], [9.915, 8.932, 22.077], [9.8, 0.03, 18.337], [6.259, 3.815, 20.067], [6.55, 8.364, 15.481], [1.162, 2.271, 22.568], [8.165, 2.273, 22.566], [2.912, 10.18, 23.663], [8.168, 3.638, 24.042], [8.18, 1.694, 16.583], [5.074, 6.375, 16.732], [2.912, 4.932, 23.668], [6.416, 1.154, 22.273], [10.075, 2.58, 18.375], [4.664, 6.08, 24.094], [8.166, 8.886, 24.034], [4.614, 6.424, 18.856], [2.912, 8.932, 22.076], [2.922, 7.72, 18.458], [1.961, 3.656, 14.107], [2.822, 2.514, 18.423], [10.182, 3.88, 15.847], [6.195, 6.287, 11.236], [4.737, 7.78, 20.38], [9.846, 9.674, 15.959], [2.907, 6.138, 15.059], [0.977, 1.064, 16.426], [8.405, 2.516, 12.531], [6.375, 0.288, 15.327], [2.929, 1.406, 15.007], [2.984, -0.03, 18.234], [1.195, 5.004, 20.052], [6.228, 3.882, 16.338], [2.293, 9.655, 11.88], [7.719, 6.825, 13.655]]}, "run_times": ["melt and quench of 2 cells with the learned potential PET-MAD, 64 runs (160 atoms): 2,282 to 7,462 s each on 4 vCPUs (AMD EPYC, Intel Xeon).", "r²SCAN relaxation, 126 runs (160 atoms): 100 to 864 s each on 16 vCPUs (AMD EPYC, Intel Xeon).", "HSE06 single point, 4 runs (160 atoms): 441 to 710 s each on 16 vCPUs (AMD EPYC, Intel Xeon)."]}